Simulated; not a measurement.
{"film": "organosilicate glass (SiCOH) with one methyl group to three Si", "guest": "Sn", "method": "Plane-wave PAW DFT in our DFT code, at Γ, in fixed periodic cells with one added atom of the guest. Many starts were proposed by a learned potential, and r²SCAN found every structure here, with a cutoff of 330 eV, coarse grids and a held total spin. Energies are single points at those structures, with a free spin and the program's search for lower electronic states, in r²SCAN, r²SCAN+rVV10 and PBEsol at 570 eV, and in HSE06 and DD-PBE0 at 510 eV. (The cutoffs are smooth, and the program's warnings quote their upper ends, 10% higher.) Another method may prefer another site, spin or path than r²SCAN's. DD-PBE0 is PBE0 with 1/ε∞ of exact exchange, here 0.48. A full shell with a wide gap was tested for a magnetic state only in r²SCAN. There is no spin–orbit coupling, and no thermal or zero-point term. A cell's highest filled and lowest empty Kohn–Sham levels are given where they lie at the guest, shifted for its images, which can put them outside the gap.", "cells": "The film is modelled by 5 periodic cells, with no surface, which were chosen from 12 for a low energy and a wide gap. Each was built from chosen groups, with no dangling bond, by Wooten, Winer and Weaire's bond switching on our own rough springs, at a chosen 1.72 g/cm³, so its chemistry is assumed, and a deposited film has more defects. The learned potential PET-MAD-S 1.6 then relaxed each, with or without a brief anneal, and kept whichever of 60 or more local disturbances lowered it, and r²SCAN+rVV10 relaxed it to zero stress. This record uses 3 of them.", "check_against_measurements": "We found no measured energy of solution or charge level to check these against. Ten ions' bonds in silica, two silicate glasses and As₂Se₃ were a mean of 3.7% from those in X-ray absorption, and mostly too long, which missed our mark of 3%. The measured ions have compensating charges nearby, which these lack, and six are in a glass of another composition.", "known_errors": "Cells scatter by a median 0.14 eV, and in 10 trials another seed's first search moved the stablest energy by a mean of 0.15 eV (each about 6% of a typical one), and at worst by 0.65 eV. In cells four times as large, 9 energies at charge +1 moved by a mean of 0.02 eV (about 1%), 16 at +2 by 0.10 eV (2%), and 10 at higher charges by 0.25 eV (5%), and at worst by 0.53 eV. About a tenth of charged sites have a potential that is centred away from the guest, and can be further off. VASP's r²SCAN, at the same structures, differed from 21 energies of solution by a mean of 0.04 eV (1.5%). A search twice as hard found a site over 0.1 eV lower for 16 of 81 charges, and ended that much higher for 3. Real films have rarer and deeper sites, and other defects, than a few small cells do, and their density may differ.", "film_alone": {"atoms_in_a_cell": {"Si": 30, "C": 10, "O": 55, "H": 30}, "density_g_per_cm3": 1.79, "r²SCAN_permittivity_at_Γ_as_a_median_of_three_cells": {"static": 3.27, "optical": 2.07}, "gap_at_Γ_eV": {"r²SCAN": 6.36, "r²SCAN+rVV10": 6.22, "PBEsol": 5.68, "HSE06": 7.25, "DD-PBE0": 10.12}}, "definitions": "An energy of solution is that of moving one atom from its own crystal (white (β) Sn, relaxed in each semilocal method on a dense mesh), or from the vacuum, to the lowest site found in a cell. Any electrons go to or from the middle of that method's gap. A real contact sets another Fermi level, and each eV higher adds the charge × 1 eV, so a negative energy needn't mean that the metal dissolves. A charge is the whole cell's, and needn't be the guest's oxidation state. Its images are corrected by Kumagai and Oba's scheme. Charges from 0 to +2 were tried. A learned potential relaxed over 100 starts in a cell, in its voids and its bonds, and at each charge r²SCAN relaxed the lowest few and some others. The guest replaces no atom, so a slow reaction with the film could end lower. A charge has values only if r²SCAN leaves no loose electron, hole or spin in the film in at least half of the cells, though the film's own bonds may take up or give a pair of electrons. A level under 0 or over the gap lies in a band. Two of the film's atoms count as bonded up to 0.33 Å over their covalent radii's sum, unless both are Si, Ge, B or P and they share two or more N, O or C neighbours. A bond is listed as broken or made only if their distance also changes by over 0.5 Å, and a metal's contacts with metals, Si or Ge aren't listed.", "stablest_charge_at_mid-gap": {"r²SCAN": "0", "r²SCAN+rVV10": "0", "PBEsol": "0", "HSE06": "+1", "DD-PBE0": "+1"}, "references'_moments_μB": {"the_free_atom": 2.0}, "mean_charge_levels_over_the_valence_edge_eV": {"r²SCAN": {"+2/+1": 2.06, "+1/0": 2.92}, "r²SCAN+rVV10": {"+2/+1": 2.1, "+1/0": 2.94}, "PBEsol": {"+2/+1": 2.09, "+1/0": 2.59}, "HSE06": {"+2/+1": 2.77, "+1/0": 3.65}, "DD-PBE0": {"+2/+1": 4.38, "+1/0": 5.39}}, "methods_agree_on": {"the_stablest_charge": false, "the_sign_from_its_crystal": true, "the_sign_from_the_free_atom": true}, "by_charge": {"+1": {"mean_from_its_crystal_eV": {"r²SCAN": 2.47, "r²SCAN+rVV10": 2.34, "PBEsol": 2.66}, "mean_from_the_free_atom_eV": {"r²SCAN": -0.66, "r²SCAN+rVV10": -1.05, "PBEsol": -0.91, "HSE06": -0.7, "DD-PBE0": -0.93}, "r²SCAN_lowest_sites": {"cell 1": {"from_its_crystal_eV": 2.47, "charge_correction_in_that_eV": 0.47, "film's_bonds_changed": "none", "neighbours_Å": "O 2.47, O 2.59", "guest's_Bader_charge_e": 0.86, "cell's_moment_μB": 1.0, "guest's_Hirshfeld_moment_μB": 0.79, "highest_filled_level": {"over_the_film's_valence_edge_eV": 2.15, "share_on_the_guest": 0.72}, "lowest_empty_level": {"over_the_film's_valence_edge_eV": 3.96, "share_on_the_guest": 0.57}, "atoms_within_3.6_Å_of_the_guest_xyz": "O 1.79 -0.95 -1.41; O 0.68 2.38 0.75; O 1.68 1.53 -1.38; Si 2.06 2.50 -0.12; Si 2.39 0.34 -2.26; H -3.01 -1.03 -1.14; H -1.59 1.41 2.68; Si 2.39 -2.44 -1.03; O -1.77 -2.98 0.87; H -2.20 2.47 1.39"}, "cell 2": {"charge_correction_in_that_eV": 0.45, "film's_bonds_changed": "none", "neighbours_Å": "O 2.40, O 2.41", "guest's_Bader_charge_e": 0.86, "cell's_moment_μB": 1.0, "guest's_Hirshfeld_moment_μB": 0.75, "highest_filled_level": {"over_the_film's_valence_edge_eV": 2.12, "share_on_the_guest": 0.69}, "lowest_empty_level": {"over_the_film's_valence_edge_eV": 3.73, "share_on_the_guest": 0.56}}, "cell 3": {"from_its_crystal_eV": 2.52, "charge_correction_in_that_eV": 0.49, "film's_bonds_changed": "none", "neighbours_Å": "O 2.33, O 2.42", "guest's_Bader_charge_e": 0.84, "cell's_moment_μB": 1.0, "guest's_Hirshfeld_moment_μB": 0.78, "highest_filled_level": {"over_the_film's_valence_edge_eV": 2.13, "share_on_the_guest": 0.71}, "lowest_empty_level": {"over_the_film's_valence_edge_eV": 3.94, "share_on_the_guest": 0.6}}}}, "+2": {"mean_from_its_crystal_eV": {"r²SCAN": 3.59, "r²SCAN+rVV10": 3.35, "PBEsol": 3.41}, "mean_from_the_free_atom_eV": {"r²SCAN": 0.46, "r²SCAN+rVV10": -0.04, "PBEsol": -0.16, "HSE06": 0.15, "DD-PBE0": -0.24}, "r²SCAN_lowest_sites": {"cell 1": {"from_its_crystal_eV": 3.43, "charge_correction_in_that_eV": 1.8, "film's_bonds_changed": "none", "guest's_Bader_charge_e": 1.54, "cell's_moment_μB": 0, "lowest_empty_level": {"over_the_film's_valence_edge_eV": 2.57, "share_on_the_guest": 0.52}}, "cell 2": {"charge_correction_in_that_eV": 1.78, "film's_bonds_changed": "none", "neighbours_Å": "O 2.30, O 2.40, O 2.58", "guest's_Bader_charge_e": 1.56, "cell's_moment_μB": 0, "lowest_empty_level": {"over_the_film's_valence_edge_eV": 2.42, "share_on_the_guest": 0.57}}, "cell 3": {"from_its_crystal_eV": 3.79, "charge_correction_in_that_eV": 1.86, "film's_bonds_changed": "none", "neighbours_Å": "O 2.33, O 2.33, O 2.56", "guest's_Bader_charge_e": 1.55, "cell's_moment_μB": 0, "lowest_empty_level": {"over_the_film's_valence_edge_eV": 2.36, "share_on_the_guest": 0.54}, "atoms_within_3.6_Å_of_the_guest_xyz": "O -1.73 0.10 1.55; O 1.39 -0.33 1.84; O -0.86 -2.26 -0.85; O -2.50 -0.36 -0.87; H 0.17 1.76 -2.34; O 0.08 2.89 0.80; H -1.50 2.13 -1.81; Si -3.12 0.17 0.54; O 2.45 -1.13 -1.74; Si -2.10 -1.66 -1.83; C -0.52 2.55 -2.03; Si 2.86 0.52 1.67; H -0.82 -0.22 -3.39; Si 0.99 -1.50 3.00; O 2.42 2.05 1.54; O 3.55 0.05 0.31"}}}}, "doubts": ["The cells are too small for a higher charge, which may be stabler.", "Some of these results are doubtful; see the notes after them."], "notes_on_the_results": {"doubts": ["No lower charge than the stablest was tried."]}, "run_times": ["the guest's starting places, by geometry alone, 3 runs: 18 s each on 4 vCPUs (Intel Xeon).", "relaxations with a learned potential, and not DFT, 18 runs (126 atoms): 6 to 39 s each on one shared H100.", "relaxations at each charge, in r²SCAN at the searches' cutoff, in our DFT code, 3 runs (126 atoms): 1,693 to 2,738 s each on 8 vCPUs (AMD EPYC, AMD EPYC 9755, Intel Xeon).", "single points in r²SCAN, then r²SCAN+rVV10, then PBEsol, with the search for lower states, in our DFT code, 12 runs (125 to 126 atoms): 50 to 338 s each on 8 vCPUs (AMD EPYC, AMD EPYC 9755, Intel Xeon).", "single points in HSE06, then DD-PBE0, with the search for lower states, in our DFT code, 3 runs (125 atoms): 14 to 23 s each on one H200.", "single points in HSE06, then DD-PBE0, with the search for lower states, in our DFT code, 9 runs (126 atoms): 15 to 41 s each on one H100.", "relaxations of the film with the guest taken out, in r²SCAN at the searches' cutoff, in our DFT code, 3 runs (125 atoms): 208 to 344 s each on 4 vCPUs (AMD EPYC 9755, Intel Xeon).", "the free atom in r²SCAN, in our DFT code (1 atoms): 185 s on 8 vCPUs (AMD EPYC).", "the free atom in r²SCAN+rVV10, in our DFT code (1 atoms): 380 s on 8 vCPUs (AMD EPYC).", "the free atom in PBEsol, in our DFT code (1 atoms): 100 s on 8 vCPUs (AMD EPYC).", "the free atom in HSE06, in our DFT code (1 atoms): 107 s on 8 vCPUs (AMD EPYC).", "the free atom in DD-PBE0, in our DFT code (1 atoms): 97 s on 8 vCPUs (AMD EPYC).", "the guest's own crystal, relaxed in r²SCAN, in our DFT code (4 atoms): 27 s on 8 vCPUs (AMD EPYC).", "the guest's own crystal, relaxed in r²SCAN+rVV10, in our DFT code (4 atoms): 42 s on 8 vCPUs (AMD EPYC).", "the guest's own crystal, relaxed in PBEsol, in our DFT code (4 atoms): 17 s on 8 vCPUs (AMD EPYC)."]}